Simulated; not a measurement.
{"formula": "RbAgPaTe3", "space_group": "P2_1/m", "property": "orbital make-up of the electronic states", "method": {"name": "r²SCAN+rVV10, with Löwdin's projections of the states", "program": "our DFT code", "known_error": "In our tests on 61 crystals, our DFT code and VASP agreed within 0.05 eV on a centre and 1 point on a share nine times in ten, but another choice of orbitals often changes a share by 10 to 60% of itself, and typically moves a centre by 0.1 eV, or by 0.3 for an early metal's d and 0.7 for a metal's p."}, "notes": ["Our DFT code projects the states on free atoms' orbitals, made orthogonal by Löwdin's method, and our own script averages over energy, so counts and shares are approximate.", "A shell's centre is the mean energy of the middle 80% of its filled states, over all its element's atoms, and its marks are the means around their 10% and 90% points. Its count includes its share of the bonds, so a formally empty shell has one too.", "Energies are from the valence-band top, and states are counted down to −12 eV, or −17 for Rb 4p, Pa 6d, Te 5s and Te 5p. A shell may have gaps between its marks, so its centre is a mean and needn't be a level. Weight in a distant band can pull a mark far out, and the centre too.", "In reality the 5f states of Pa are much changed by spin–orbit coupling and by correlation, which are left out, so their figures are only a rough guide.", "The shares of the highest filled and the lowest empty state are means over any states that are degenerate with them. Those within 0.3 eV can differ, since a flatter band nearby can outweigh that state.", "The rest of the states lies in shells that aren't named, such as most elements' outer s, or in no orbital, as between the atoms. Most metals' empty p shells aren't projected on, so their neighbours' counts and shares take in part of that weight.", "The d shell of Pa is wide enough to take in part of the neighbours' states, so its weight in the filled states can be too high.", "These states are calculated without spin–orbit coupling, which would split Rb 4p and Te 5p.", "The remaining notes are on the crystal's structure and ground state.", "Few compounds of Pa have been made, so a missing competing phase is likelier than usual.", "A partly filled 5f shell has several states in r²SCAN, and a calculation can end in one that is up to 0.1 eV per atom above the lowest, with another gap and another ranking of the magnetic orders.", "With moments on an open 5f shell, the gap in r²SCAN+rVV10 was typically one to two thirds of HSE06's in our tests, both without spin–orbit coupling, which may narrow them.", "With spin–orbit coupling a gap in r²SCAN+rVV10 is usually too narrow, so it needn't be nearer the real one than the gap without.", "r²SCAN+rVV10 can choose the wrong magnetic order, or give one to a crystal that really has none."], "caution": "The crystal's structure or ground state is in some doubt; see the notes after the results.", "structure": {"cell": {"a": 9.603, "b": 4.515, "c": 10.45, "beta": 108.61}, "sites": [["Rb", "2e", 0.2854, 0.25, 0.2428], ["Ag", "2e", 0.4198, 0.25, 0.9107], ["Pa", "2e", 0.8119, 0.25, 0.3387], ["Te", "2e", 0.3947, 0.25, 0.6316], ["Te", "2e", 0.7368, 0.25, 0.0365], ["Te", "2e", 0.9595, 0.25, 0.6547]], "relaxed_in": "r²SCAN+rVV10", "starting_structure": "a calculated one, made by putting other elements into a structure from the Materials Project or the Crystallography Open Database and relaxing it with the learned potential PET-OMat"}, "values": {"filled_shells": {"Rb 4p": {"electrons_per_atom": 6.0, "centre_eV": -11.73, "lower_mark_eV": -11.9, "upper_mark_eV": -11.2}, "Ag 4d": {"electrons_per_atom": 9.9, "centre_eV": -4.42, "lower_mark_eV": -5.0, "upper_mark_eV": -2.8}, "Pa 6d": {"electrons_per_atom": 2.6, "centre_eV": null, "lower_mark_eV": null, "upper_mark_eV": -1.7}, "Pa 5f": {"electrons_per_atom": 1.8, "centre_eV": -0.72, "lower_mark_eV": -2.5, "upper_mark_eV": 0.0}, "Te 5s": {"electrons_per_atom": 1.7, "centre_eV": -10.96, "lower_mark_eV": -11.6, "upper_mark_eV": -9.3}, "Te 5p": {"electrons_per_atom": 4.6, "centre_eV": -2.48, "lower_mark_eV": -4.2, "upper_mark_eV": -1.3}}, "shares_within_0.3_eV_of_the_valence_band_top_percent": {"Pa 5f": 97, "Te 5p": 2, "Ag 4d": 1}, "shares_within_0.3_eV_of_the_conduction_band_bottom_percent": {"Pa 5f": 79, "Pa 6d": 12, "Te 5p": 5, "the rest": 4}, "shares_of_the_highest_filled_state_percent": {"Pa 5f": 98, "Te 5p": 1}, "shares_of_the_lowest_empty_state_percent": {"Pa 5f": 83, "Pa 6d": 12, "Te 5p": 3, "the rest": 3}}, "ground_state": {"method": "r²SCAN+rVV10", "program": "our DFT code", "energy_above_hull_meV_per_atom": 30, "magnetic_order": "antiferromagnetic"}, "notes_on_the_results": {"notes": ["Part of Pa 6d lies far down, among the s bands, which pull its lower mark down to −10.7 eV, and can pull its centre too, which comes out at −3.71 eV, so neither is given as a value.", "The highest energy at which Rb 4p holds most of the states is −11.52 eV, with no empty range between that and the next filled states.", "The remaining notes are on the crystal's structure and ground state.", "The crystal's relaxation moved far from the starting structure.", "The crystal lies 30 meV per atom above another structure of this formula, one from OQMD in space group Cmcm.", "The ground state's moments on protactinium are the spins alone, without the orbital moments that spin–orbit coupling brings. The real moments on protactinium, and their order, may be quite different, or they may vanish.", "The ground state's band edges weren't searched for again with spin–orbit coupling, so its gap with that may be too wide."]}, "run_times": {"this_property": ["Our DFT code, r²SCAN+rVV10 single point with density of states (24 atoms, 48 k-points, 6×6×6 k-mesh for the density of states, spin-polarised): 18 min on 32 vCPUs (Intel Xeon)."]}}